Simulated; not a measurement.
{"formula": "K2UTeO7", "space_group": "P2_1/c", "property": "Bader charges", "method": {"name": "r²SCAN, with Bader's analysis of the density", "program": "our DFT code", "known_error": "In our tests on over 100 crystals, our DFT code's and VASP's mean charges of an element differed by 0.01 e in the median, and by about 0.3 e at most, in perchlorates, where our DFT code's match a calculation with all the electrons."}, "notes": ["Sites are numbered by element in the order of the structure's list, and are given only where an element's atoms differ by 0.05 e or more.", "A Bader charge is not an oxidation state: in a salt it's usually smaller, and in an alloy it also counts how the atoms share the space.", "Our own script averages the atoms' charges, and gives any maximum of the density on a bond between two like atoms of a non-metal or metalloid to those atoms.", "The values leave out spin–orbit coupling.", "The remaining notes are on the crystal's structure and ground state.", "The measured crystal that matches it was made under high pressure, and may be only metastable at normal pressure.", "Where empty 5f levels set the gap, that in r²SCAN can be far narrower than a hybrid functional's, and we haven't tested it against measurement.", "With spin–orbit coupling a gap in r²SCAN is usually too narrow, so it needn't be nearer the real one than the gap without."], "caution": "The crystal's structure or ground state is in some doubt; see the notes after the results.", "structure": {"cell": {"a": 7.936, "b": 10.218, "c": 11.135, "beta": 129.89}, "sites": [["K", "4e", 0.2269, 0.1727, 0.4863], ["K", "4e", 0.2582, 0.0213, 0.2179], ["U", "4e", 0.2273, 0.7272, 0.9938], ["Te", "4e", 0.3176, 0.014, 0.8222], ["O", "4e", 0.0551, 0.6812, 0.5228], ["O", "4e", 0.0685, 0.124, 0.7062], ["O", "4e", 0.1475, 0.618, 0.3223], ["O", "4e", 0.2836, 0.5656, 0.1538], ["O", "4e", 0.4022, 0.632, 0.9704], ["O", "4e", 0.4078, 0.0858, 0.0226], ["O", "4e", 0.4896, 0.148, 0.8225]], "relaxed_in": "r²SCAN", "starting_structure": "a measured one from the Crystallography Open Database"}, "values": {"mean_charges_e": {"K": 0.88, "U": 3.06, "Te": 3.44, "O": -1.18}, "charges_of_unlike_sites_e": {"O1": -1.04, "O2": -1.24, "O3": -1.23, "O4": -1.25, "O5": -1.03, "O6": -1.23, "O7": -1.23}, "mean_basin_volumes_Å3": {"K": 19.5, "U": 14.7, "Te": 8.6, "O": 15.8}}, "ground_state": {"method": "r²SCAN", "program": "our DFT code", "energy_above_hull_meV_per_atom": 0, "magnetic_order": "none"}, "notes_on_the_results": {"notes": ["The remaining notes are on the crystal's structure and ground state.", "The ground state's band edges weren't searched for again with spin–orbit coupling, so its gap with that may be too wide."]}, "run_times": {"this_property": ["Our DFT code, r²SCAN single point with Bader charges (44 atoms, 60 k-points): 44 s on 16 vCPUs (AMD EPYC)."]}}